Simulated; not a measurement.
{"formula": "Na5Ce3Se8", "space_group": "R-3m", "property": "band gap", "method": {"name": "HSE06, without phonons or spin–orbit coupling", "program": "The DFT code, with its own PAW data", "known_error": "We have no test on such magnets, and in our tests on 44 magnetic insulators of 3d metals HSE06 missed the measured gap by 0.7 eV on average."}, "notes": ["The remaining notes are on the crystal's structure and ground state.", "r²SCAN leaves the 4f electron of trivalent Ce at the Fermi level, which can make an insulator a metal. A partly filled 4f shell has several states in r²SCAN, and a calculation can end in one that is up to 0.1 eV per atom above the lowest.", "r²SCAN+rVV10 can give a metal moments that are too large, or that the real one lacks, and can choose the wrong order."], "caution": "The crystal's structure or ground state is in some doubt; see the notes after the results.", "values": {"band_gap_eV": 1.41, "gap_type": null, "least_direct_gap_eV": null, "sizes_of_the_largest_moments_within_atomic_spheres_μB": {"Ce": 1.0}}, "structure": {"cell": {"a": 8.441, "c": 20.347}, "sites": [["Na", "3a", 0, 0, 0], ["Na", "3b", 0, 0, 0.5], ["Na", "9d", 0.5, 0, 0.5], ["Ce", "9e", 0.5, 0, 0], ["Se", "6c", 0, 0, 0.2533], ["Se", "18h", 0.1609, 0.8391, 0.589]], "relaxed_in": "r²SCAN+rVV10", "starting_structure": "a calculated one from the Alexandria database"}, "ground_state": {"method": "r²SCAN+rVV10", "program": "dft", "energy_above_hull_meV_per_atom": 15, "band_gap_eV": 0.0, "magnetic_order": "ferromagnetic", "kind_of_order_is_decided_in_this_method": false}, "notes_on_the_results": {"notes": ["By itself the majority spin has a gap of 1.41 eV, and the minority spin one of 1.55.", "The band edges were sought over the whole zone, but the least direct gap wasn't.", "HSE06's state is the lowest that the DFT code found in a search among other orbitals, spin states and valences, in the ground state's cell and magnetic order.", "It lies 22 meV per atom below the state that HSE06 reaches without a search, which has no gap.", "That search began from unequal moments on like atoms, after one from the ground state's moments had ended higher.", "Atoms of Ce whose moments are alike in size in r²SCAN+rVV10, at about 0.42 μB, have from 0.00 to 1.00 μB in it.", "Its electrons have less symmetry than the structure, which wasn't relaxed in that state.", "A distortion would probably widen the gap.", "Another start gave a gap of 1.27 eV on the k-mesh, and ended only 1.9 meV per atom higher, so the result hangs on a very small difference in energy.", "The search can miss a lower state, and doesn't try orders of the charges or orbitals that need a larger cell.", "The gap is from a k-mesh of 50 points, and changes by under 1% on one of 147.", "The structure was relaxed as a metal's, since r²SCAN+rVV10 leaves it no gap.", "The remaining notes are on the crystal's structure and ground state.", "The magnetic order is undecided, since the lowest states are too close to rank with confidence."]}, "run_times": {"this_property": ["HSE06 single point (16 atoms, 50 k-points, spin-polarised): 88 s on 16 vCPUs (Intel Xeon).", "HSE06 first search for a lower state of the electrons (16 atoms, 50 k-points, spin-polarised): 19 min on 16 vCPUs (Intel Xeon).", "HSE06 single point from unequal moments, 2 runs (16 atoms, 50 k-points, spin-polarised): 64 to 67 s each on 16 vCPUs (Intel Xeon).", "HSE06 search for a lower state of the electrons (16 atoms, 50 k-points, spin-polarised): 15 min on 16 vCPUs (Intel Xeon).", "HSE06 single point with a search for the band edges (16 atoms, 50 k-points, spin-polarised): 38 s on 16 vCPUs (Intel Xeon).", "HSE06 single point with a search for the band edges, on a denser k-mesh (16 atoms, 147 k-points, spin-polarised): 2.0 min on 16 vCPUs (Intel Xeon).", "Together these used 11 vCPU-hours."]}}